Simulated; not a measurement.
{"material": "amorphous SiO₂/largely crystalline HfO₂ with an oxide layer of Ce, at 10.9×10¹⁴ cations/cm²", "family": "thinner and thicker dipole layers between amorphous silica and largely crystalline hafnia", "design": {"dopant": "Ce", "codopant": null, "share": 50, "cations": 12}, "added_cations_1e14_per_cm2": {"Ce": 10.88}, "method": "Learned potentials made this structure. NEP89 quenched the two films, and PET-MAD relaxed them, and then, with every mass set to 25 u, melted the middle of the stack at 5000 K, held it at 3200 K for 4.5 ps, cooled it to 1400 K in 9 ps and then to 100 K, and relaxed it. r²SCAN at 500 eV (PAW, Γ point, dipole correction) then relaxed it for up to 12 steps, towards 0.12 eV/Å. Atoms tagged 0 stayed where the potentials put them, and those tagged 2 moved as one body. The undoped stacks' and crystalline oxides' values were calculated beforehand in the DFT code, with the same PAW files. A threshold shift is the vacuum step of a blank, which is the same stack with a layer of HfO₂, less this stack's. The blank's layer has as many cations as this one. What HSE06 adds to the blank is taken from a blank with eight. No cell was tested for whether bonds still join the silica to the hafnia.", "check_against_measurements": "At this dose the method failed its check. With La, Al and Y, mean shifts from the blank were 0.37 V off, where predicting no shift gives 0.29, though the three came out in the measured order. From the stack with no layer, which wasn't the check's zero, they were 0.20 V off. The measured values were interpolated or scaled from other doses, and the other elements and quantities are unchecked at this one. No measured shift was compared for Ce.", "limits": "There is no silicon channel, gate metal or fixed charge, and the layer was put at the interface by hand. The potentials have no explicit long-range electrostatics. PET-MAD's energies favour large dipoles more than r²SCAN's do, so it probably exaggerates differences between layers. The slab's free faces can set its gap. The melt's height is fixed by an assumed volume for each oxide, which the added thickness mostly repeats.", "note": "This is one small glass. Its step scatters from glass to glass by 0.6 to 1.2 V, depending on the layer, so only the mean of many is a prediction. A state's shares are as the DFT code divides it among the atoms, and another division would give other shares.", "zero_of_the_shifts": "The blank only adds HfO₂ to HfO₂, which should shift nothing, yet its vacuum step lies 0.41 ± 0.05 V from that of the stack with no layer, for an unknown cause. So the zero of these shifts is unsure by about that much, and those from the blank were mostly more negative than the measured ones.", "threshold_shift_of_all_cells_V": {"mean": -0.742, "standard_error": 0.063, "cells": 125, "mean_from_the_stack_with_no_layer": -0.341}, "r2SCAN": {"vacuum_step_hafnia_less_silica_eV": -0.812, "slab_gap_eV": 1.202, "highest_filled_state_shares": {"O": 0.95, "Si": 0.0, "Hf": 0.04, "Ce": 0.01}, "lowest_empty_state_shares": {"O": 0.04, "Si": 0.0, "Hf": 0.0, "Ce": 0.96}, "threshold_shift_V": -0.3, "largest_force_left_eV_per_angstrom": 0.518, "dopants": {"Ce": {"effective_coordination_number": 5.23, "oxygen_bond_angstrom": 2.247, "share_of_its_oxygens_on_Si": 0.5, "share_of_its_oxygens_on_Hf": 0.32}}, "Si_O_Si_bridges": 36, "oxygens_on_one_Si": 24, "O_O_bonds": 0}, "structure_from_the_learned_potentials": {"cell_angstrom": [10.5, 10.5, 31.0], "elements": "O O O Si O Si Si Si O O O O O O Si O Si Si O O O O O O Si O Si O O Si Si Si O Si O O O Si Si O O O O O O O O Si O O O Si O Si O O O O O O Si O Si O Si O Si O Si O Si O O O O O O O Hf O O O O O O Hf Hf Hf O Hf O Hf O O Hf O O O O O O O O O O Hf O O Hf O O O O Hf O Hf Hf O O O O Hf O Hf O O Hf O O O Hf Hf O O Hf Hf Hf Hf O Hf Hf O O Hf O Ce O O Ce O Ce Ce O O O Ce O Ce O O O Ce O O O O O Ce O Ce Ce Ce O O O O O Ce O O", "tags": "101000111111111001111000110001010101111100111011101011100000001001110000112112112122122211111222121211211222112211112222212112211111212222212221111111111111111111111111111111111111", "positions_angstrom": [[1.13, 2.879, 12.699], [4.009, 0.845, 6.032], [3.749, 7.131, 13.957], [4.506, 9.771, 6.147], [3.148, 3.468, 6.499], [2.521, 4.906, 7.096], [2.992, 4.967, 10.08], [9.592, 2.92, 9.465], [6.231, 2.545, 12.938], [1.259, 5.443, 17.044], [3.307, 8.175, 16.766], [2.292, 0.323, 10.557], [3.462, 6.271, 10.871], [0.847, 9.065, 13.575], [6.166, 1.689, 11.588], [4.399, 2.02, 8.392], [7.486, 9.611, 6.338], [5.16, 3.218, 9.322], [7.396, 9.687, 16.308], [1.502, 4.551, 10.588], [6.319, 2.448, 10.169], [7.993, 0.663, 6.197], [10.472, 0.589, 6.582], [8.596, 8.468, 5.924], [7.275, 9.541, 10.992], [7.989, 6.556, 8.971], [9.773, 7.464, 6.48], [3.448, 8.718, 5.436], [9.188, 4.302, 8.609], [3.87, 5.629, 14.534], [3.411, 1.947, 7.094], [7.526, 4.819, 17.931], [0.634, 7.739, 5.59], [3.361, 0.044, 11.739], [2.069, 1.305, 7.753], [0.008, 5.203, 12.772], [10.339, 0.377, 11.598], [1.229, 2.279, 17.433], [0.416, 4.009, 11.738], [4.891, 4.957, 13.424], [2.666, 6.396, 6.388], [0.243, 10.16, 8.977], [0.322, 5.674, 19.58], [6.361, 5.819, 10.975], [1.31, 3.411, 18.686], [9.349, 5.873, 6.407], [7.338, 0.525, 11.722], [0.698, 0.599, 10.266], [8.475, 8.99, 10.07], [8.902, 1.745, 8.475], [4.618, 1.102, 11.603], [9.834, 4.478, 7.121], [5.946, 4.581, 8.729], [1.418, 5.081, 18.588], [0.528, 2.142, 9.705], [1.863, 9.152, 7.276], [10.144, 7.732, 8.057], [6.03, 9.548, 5.565], [9.42, 3.087, 6.316], [0.948, 4.583, 7.27], [9.185, 1.55, 6.875], [3.348, 5.159, 8.453], [6.516, 6.014, 9.388], [7.209, 9.273, 7.901], [2.166, 7.961, 6.162], [9.067, 0.877, 14.793], [9.182, 7.598, 9.44], [9.947, 7.067, 10.746], [1.078, 0.036, 7.637], [4.611, 9.432, 7.745], [5.838, 8.989, 8.699], [5.655, 7.423, 9.088], [8.935, 3.56, 15.054], [4.864, 0.308, 17.334], [1.874, 4.227, 25.512], [4.453, 8.881, 19.078], [0.239, 3.81, 21.958], [4.313, 0.718, 25.562], [8.617, 2.026, 16.522], [9.795, 2.541, 20.091], [1.909, 2.48, 23.555], [0.997, 2.8, 15.925], [1.873, 0.727, 25.508], [7.125, 7.721, 25.513], [0.579, 0.886, 22.009], [5.75, 4.221, 24.039], [0.502, 4.224, 24.036], [8.418, 5.97, 25.136], [1.847, 10.243, 15.897], [9.486, 0.716, 19.442], [8.516, 7.403, 21.19], [3.665, 5.696, 21.183], [6.714, 2.162, 15.899], [4.315, 4.22, 25.563], [5.75, 0.719, 24.04], [9.563, 0.723, 25.564], [9.45, 8.122, 18.151], [1.911, 9.472, 23.554], [7.823, 4.261, 21.495], [9.566, 4.222, 25.562], [3.796, 9.033, 11.991], [0.605, 7.848, 21.875], [9.882, 2.475, 23.746], [3.446, 7.66, 21.502], [10.37, 1.356, 17.589], [8.417, 9.47, 25.138], [9.887, 9.475, 23.749], [4.634, 2.47, 23.749], [7.897, 9.344, 21.592], [7.773, 5.623, 16.499], [7.16, 5.972, 23.553], [9.885, 5.972, 23.743], [6.124, 7.882, 21.978], [8.878, 2.751, 21.864], [9.702, 9.523, 20.526], [6.345, 9.758, 18.081], [8.416, 2.472, 25.139], [4.635, 9.469, 23.746], [7.161, 9.466, 23.555], [7.125, 4.224, 25.509], [1.875, 7.72, 25.506], [4.717, 9.194, 21.066], [1.911, 5.968, 23.55], [10.194, 7.49, 19.967], [10.139, 6.712, 14.975], [4.635, 5.97, 23.746], [0.499, 0.725, 24.039], [5.556, 0.638, 21.967], [8.272, 0.888, 21.322], [5.265, 4.319, 21.893], [1.428, 9.626, 21.271], [1.259, 2.475, 20.848], [9.567, 7.72, 25.559], [1.468, 8.574, 19.46], [0.502, 7.721, 24.034], [5.753, 7.719, 24.039], [3.166, 5.969, 25.135], [3.165, 2.471, 25.137], [4.315, 7.719, 25.563], [7.044, 6.005, 21.092], [3.166, 9.468, 25.137], [7.159, 2.47, 23.556], [7.122, 0.72, 25.509], [4.735, 2.395, 21.286], [4.096, 2.595, 15.045], [7.023, 10.35, 14.34], [4.009, 3.697, 10.419], [2.519, 4.788, 14.282], [9.496, 7.269, 12.902], [6.671, 9.514, 20.085], [4.903, 2.466, 17.296], [8.538, 7.693, 16.368], [6.949, 8.5, 12.172], [2.706, 1.661, 17.612], [5.228, 6.171, 20.1], [5.042, 7.14, 11.989], [5.939, 4.409, 17.871], [2.639, 9.882, 18.041], [7.89, 0.751, 18.208], [5.12, 9.796, 14.463], [8.507, 8.623, 14.273], [6.996, 4.295, 14.464], [1.131, 0.68, 19.643], [7.694, 5.886, 13.549], [7.794, 5.772, 19.211], [9.494, 3.507, 11.003], [3.004, 3.444, 21.059], [0.387, 0.571, 13.707], [2.72, 0.614, 13.161], [2.992, 9.106, 14.634], [0.415, 4.732, 15.092], [4.589, 6.699, 17.876], [2.873, 5.554, 19.243], [3.227, 0.059, 21.038], [5.931, 9.785, 10.08], [6.352, 7.784, 17.547], [4.52, 5.526, 15.986], [3.558, 2.893, 13.246], [8.49, 3.533, 17.823], [5.158, 2.219, 19.441]]}, "structure_after_r2SCAN": {"cell_angstrom": [10.5, 10.5, 31.0], "elements": "O O O Si O Si Si Si O O O O O O Si O Si Si O O O O O O Si O Si O O Si Si Si O Si O O O Si Si O O O O O O O O Si O O O Si O Si O O O O O O Si O Si O Si O Si O Si O Si O O O O O O O Hf O O O O O O Hf Hf Hf O Hf O Hf O O Hf O O O O O O O O O O Hf O O Hf O O O O Hf O Hf Hf O O O O Hf O Hf O O Hf O O O Hf Hf O O Hf Hf Hf Hf O Hf Hf O O Hf O Ce O O Ce O Ce Ce O O O Ce O Ce O O O Ce O O O O O Ce O Ce Ce Ce O O O O O Ce O O", "tags": "101000111111111001111000110001010101111100111011101011100000001001110000112112112122122211111222121211211222112211112222212112211111212222212221111111111111111111111111111111111111", "positions_angstrom": [[1.248, 2.958, 12.582], [4.009, 0.845, 6.032], [4.006, 7.116, 13.962], [4.506, 9.771, 6.147], [3.148, 3.468, 6.499], [2.521, 4.906, 7.096], [3.001, 4.984, 10.071], [9.598, 2.912, 9.458], [6.326, 2.47, 12.933], [1.618, 5.36, 16.93], [3.237, 8.115, 16.609], [2.328, 0.33, 10.486], [3.523, 6.246, 10.892], [1.074, 8.685, 13.374], [6.178, 1.692, 11.549], [4.399, 2.02, 8.392], [7.486, 9.611, 6.338], [5.142, 3.23, 9.304], [7.259, 9.472, 16.006], [1.481, 4.615, 10.512], [6.314, 2.482, 10.151], [7.993, 0.663, 6.197], [10.472, 0.589, 6.582], [8.596, 8.468, 5.924], [7.303, 9.546, 10.979], [7.988, 6.557, 8.892], [9.773, 7.464, 6.48], [3.448, 8.718, 5.436], [9.188, 4.302, 8.609], [3.997, 5.568, 14.436], [3.411, 1.947, 7.094], [7.346, 4.769, 17.922], [0.634, 7.739, 5.59], [3.358, 0.024, 11.692], [2.069, 1.305, 7.753], [-0.007, 5.195, 12.75], [10.419, 0.265, 11.642], [1.214, 2.218, 17.294], [0.44, 4.046, 11.674], [5.009, 4.889, 13.335], [2.666, 6.396, 6.388], [0.243, 10.16, 8.977], [0.094, 5.561, 19.191], [6.482, 5.848, 10.963], [1.316, 3.312, 18.569], [9.349, 5.873, 6.407], [7.396, 0.564, 11.612], [0.711, 0.569, 10.284], [8.492, 8.926, 10.095], [8.902, 1.745, 8.475], [4.631, 1.093, 11.59], [9.834, 4.478, 7.121], [5.926, 4.599, 8.719], [1.402, 4.983, 18.484], [0.517, 2.12, 9.737], [1.863, 9.152, 7.276], [10.144, 7.732, 8.057], [6.03, 9.548, 5.565], [9.42, 3.087, 6.316], [0.948, 4.583, 7.27], [9.185, 1.55, 6.875], [3.348, 5.159, 8.453], [6.532, 6.017, 9.363], [7.209, 9.273, 7.901], [2.166, 7.961, 6.162], [8.961, 1.041, 14.723], [9.189, 7.56, 9.409], [9.998, 6.982, 10.658], [1.078, 0.036, 7.637], [4.611, 9.432, 7.745], [5.838, 8.989, 8.699], [5.655, 7.423, 9.088], [8.989, 3.675, 15.084], [4.835, 0.209, 17.098], [1.792, 4.09, 25.312], [4.358, 8.774, 18.888], [0.204, 3.663, 21.75], [4.231, 0.581, 25.362], [8.561, 2.1, 16.476], [9.776, 2.374, 19.906], [1.827, 2.343, 23.355], [1.078, 2.808, 15.805], [1.791, 0.59, 25.308], [7.044, 7.584, 25.313], [0.51, 0.702, 21.813], [5.668, 4.084, 23.839], [0.42, 4.087, 23.836], [8.337, 5.833, 24.936], [1.629, 10.13, 15.64], [9.403, 0.571, 19.242], [8.405, 7.287, 21.086], [3.561, 5.656, 21.178], [6.671, 2.282, 15.797], [4.234, 4.083, 25.363], [5.668, 0.582, 23.84], [9.481, 0.586, 25.364], [9.205, 8.022, 17.916], [1.829, 9.335, 23.354], [7.752, 4.116, 21.243], [9.484, 4.085, 25.362], [3.811, 9.008, 11.891], [0.482, 7.649, 21.658], [9.8, 2.338, 23.546], [3.312, 7.623, 21.381], [10.32, 1.36, 17.412], [8.335, 9.333, 24.938], [9.805, 9.338, 23.549], [4.552, 2.333, 23.549], [7.795, 9.236, 21.397], [7.57, 5.492, 16.453], [7.078, 5.835, 23.353], [9.803, 5.835, 23.543], [6.022, 7.791, 21.795], [8.822, 2.628, 21.64], [9.604, 9.368, 20.324], [6.28, 9.622, 17.844], [8.334, 2.335, 24.939], [4.553, 9.332, 23.546], [7.08, 9.329, 23.355], [7.043, 4.087, 25.309], [1.793, 7.584, 25.306], [4.633, 9.106, 20.869], [1.829, 5.832, 23.35], [9.958, 7.341, 19.725], [10.153, 6.713, 15.005], [4.554, 5.833, 23.546], [0.417, 0.588, 23.839], [5.447, 0.486, 21.759], [8.197, 0.768, 21.09], [5.231, 4.236, 21.719], [1.316, 9.4, 21.09], [1.233, 2.279, 20.704], [9.485, 7.583, 25.359], [1.318, 8.386, 19.228], [0.42, 7.584, 23.834], [5.672, 7.582, 23.839], [3.084, 5.832, 24.935], [3.083, 2.334, 24.938], [4.233, 7.582, 25.363], [6.921, 5.888, 20.988], [3.085, 9.331, 24.937], [7.077, 2.333, 23.356], [7.04, 0.584, 25.309], [4.741, 2.311, 21.1], [4.009, 2.514, 14.992], [7.044, 10.514, 14.159], [3.989, 3.69, 10.408], [2.59, 4.852, 14.107], [9.737, 7.338, 12.816], [6.603, 9.397, 19.854], [4.835, 2.39, 17.15], [8.35, 7.526, 16.085], [6.94, 8.598, 12.219], [2.639, 1.496, 17.477], [5.091, 6.147, 20.03], [5.121, 7.172, 11.965], [5.763, 4.372, 17.964], [2.506, 9.753, 17.964], [7.848, 0.608, 17.922], [5.116, 9.926, 14.199], [8.998, 9.091, 13.927], [7.083, 4.385, 14.363], [1.016, 0.486, 19.422], [7.673, 6.302, 13.878], [7.682, 5.809, 19.11], [9.504, 3.527, 10.989], [2.987, 3.225, 20.919], [0.253, 0.129, 13.837], [2.659, 0.548, 13.092], [3.128, 9.09, 14.56], [0.525, 4.752, 15.041], [4.442, 6.577, 17.804], [2.725, 5.477, 19.328], [3.088, -0.119, 20.739], [5.948, 9.769, 10.082], [6.186, 7.645, 17.338], [4.586, 5.361, 15.898], [3.442, 2.821, 13.177], [8.316, 3.488, 17.865], [5.144, 2.021, 19.265]]}, "run_times": ["melt and quench of 2 cells with the learned potential PET-MAD, 64 runs (180 atoms): 2,544 to 5,465 s each on 4 vCPUs (AMD EPYC, Intel Xeon).", "r²SCAN relaxation, 127 runs (180 atoms): 558 to 12,392 s each on 16 vCPUs (AMD EPYC, Intel Xeon).", "HSE06 single point, 4 runs (180 atoms): 775 to 987 s each on 16 vCPUs (AMD EPYC, Intel Xeon)."]}